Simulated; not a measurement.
{"step": "SiH3CH3* → CH3* + SiH3*", "covered_by": "(Cp)*, 6 in the cell, or 3.6 a nm²", "abbreviations": {"Cp": "cyclopentadienyl, C5H5"}, "face": "tetragonal MoSi₂(112)", "about": "Part of a network of reactions for the thermal atomic layer deposition of MoSi2 on itself. The slab was cut from the crystal at rev-vdW-DF2's lattice (a = 3.215, c = 7.867 Å), and is 8.3 Å thick, with its lowest 57% of atoms held and Si outermost. In rev-vdW-DF2 it had the lowest surface energy of 19 endings of 9 low-index faces that aren't polar, each in its smallest cell, at chemical potentials midway between those of the film's equilibria with its two neighbouring solids. In rev-vdW-DF2's tests of this slab with Cl, CO and an adatom, a finer k-mesh than the energies' moved an energy of adsorption by up to 0.02 eV (1.8%), a wider cell (where the site was the same) by 0.03 eV (2.3%), and more held layers by 0.09 eV (7.4%), where the percentages are of those energies' mean size. Its outer atoms shift off their symmetric places, in patterns that lie within 0.02 eV a cell of one another. The film is taken to be this form of the crystal, though it may grow in another, or be amorphous.", "method": "Plane-wave PAW DFT in our DFT code. rev-vdW-DF2 made the structures and vibrations, from starts that learned potentials proposed, and r²SCAN+rVV10, optB88-vdW and RPBE are single points on those structures. optB88-vdW is close kin to rev-vdW-DF2, so their agreement shows little. RPBE has no dispersion, so it binds large fragments too weakly, to the slab and to each other. A star marks what is adsorbed. Energies are electronic, with no zero-point energy unless they say so. PET-MAD ran with D3 dispersion. The slab is Mo32Si80, with its lowest 64 atoms held, in a cell of 1.65 nm² by 27.5 Å, with a dipole correction. Its k-mesh is 2×2 shifted for structures and 2×2 shifted for energies, which are extrapolated from a Gaussian smearing of 0.2 eV. Each energy had a search for lower electronic states. rev-vdW-DF2's also tested for a magnet, and the other methods have spin only where it found one. In a bond or a structure the slab's atoms are marked (s) and the layer's (l), and z is from the slab's highest atom under the layer alone. Atoms count as bonded within 1.22 times the sum of their covalent radii plus 0.1 Å, and hollows of different stacking aren't told apart. Wavenumbers are with the slab held still, so by the reduced mass the stretch of a bond to one of its atoms is too low, by up to about half where that atom is much the lighter. The layer is held still too, so the stretch of a heavy atom's bond to one of its light atoms can be several times too low. The layer's copies are spectators, and whatever the equation names is added to them. Every structure has that same count, which stay whole on the slab but are arranged anew, and its energy is taken against the layer alone, as its own search arranged it, which needn't be the lowest way. What is added can squeeze the spectators into the rest of a small cell, which can cost more than on a wide face at this coverage. Only a metal atom that is added, bare or in a complex, may bond to spectators, and not if one of its ligands is their like. Any other bond to one counts as another species, and so as another step. Whether such a layer would form, or last at a process's temperature, isn't tested here. Each reactant and product is at its lowest found, in a cell of its own with the whole layer. But SiH3CH3* was sought by landing the free molecule, so a lower form may lie behind a barrier. A path may pass through such a form, and the values still count from the given one.", "the_layer_alone_in_rev-vdW-DF2": {"copies_by_their_bonds": {"C to 1 Si": 6}}, "search": "The learned potential PET-MAD began 18 scans and 40 guesses with the bonds half made, tried tops in 112 further arrangements of the spectators, and refined the lowest. DFT tried 3 of its lowest paths, and a lower one may exist. Moves between sites, of the spectators too, are taken to be faster than the step.", "known_errors": ["Against 15 barriers of small molecules on Ru, Rh, Ir and NiAl, derived from measurements (three are those of functionals that match molecular beams, one of them RPBE), the mean absolute error was 0.41 eV (46% of the mean size) in rev-vdW-DF2, 0.50 (55%) in r²SCAN+rVV10, 0.35 (39%) in optB88-vdW and 0.16 (18%) in RPBE. On average rev-vdW-DF2 put the 7 from the gas 0.56 eV (77%) too low, the 5 splittings on the surface 0.29 eV (31%) too low and the 3 recombinations 0.28 eV (22%) too high. In rev-vdW-DF2, 29 differences between them of over 0.2 eV (0.87 on average) were 58% off, and 86% had the right sign. So rev-vdW-DF2 missed our pass mark (0.2 eV and 25%, with differences under 50% off and 85% right in sign). RPBE met it. Trends between faces are barely tested. No measured case had a halogen, a precursor or a large ligand, or was on Mo or a silicide.", "That check is of clean faces. Among spectators only two values were checked, water's binding among O on Ru and CO's barrier to burning among O on Rh (with 0.44 of a layer, against the measured 0.5), and the mean absolute error was 0.18 eV (20% of the mean size) in rev-vdW-DF2, 0.33 (37%) in r²SCAN+rVV10, 0.18 (21%) in optB88-vdW and 0.27 (30%) in RPBE. These are too few for a pass.", "A lower arrangement may exist. A fragment that is no step's reactant has seldom had such a start.", "Of 161 random states and tops on covered faces, a search twice as long from another seed found one lower by over 0.1 eV for 29 (18%), by 1.12 eV at most, and only a higher one for 25. It found one for 1 of the 2 that had none.", "In 14 random cases with no spin in the narrower cells, VASP's r²SCAN+rVV10 gave the saddles' heights over their two ends within 0.008 eV of this program's on average (1.0% of their mean size), and 0.04 eV at worst."], "outcome": "The top is a saddle that was converged on DFT's forces, with a negative curvature along its mode. DFT relaxations from its two sides gave the structures before and after it. Those could stop at 0.05 eV/Å, so either may be a shelf and no true minimum.", "top_above_the_reactants_eV": {"covered": {"r²SCAN+rVV10": 2.61, "optB88-vdW": 2.7, "RPBE": 3.14}, "clean": {"rev-vdW-DF2": 1.24, "r²SCAN+rVV10": 1.25, "optB88-vdW": 1.35, "RPBE": 1.48}}, "top_above_the_free_molecule_eV": {"covered": {"r²SCAN+rVV10": 2.3, "optB88-vdW": 2.29, "RPBE": 3.35, "signs": "agree"}, "clean": {"rev-vdW-DF2": 0.93, "r²SCAN+rVV10": 0.93, "optB88-vdW": 0.97, "RPBE": 1.62}}, "top_above_the_products_eV": {"covered": {"r²SCAN+rVV10": 2.83, "optB88-vdW": 2.6, "RPBE": 2.48}, "clean": {"rev-vdW-DF2": 2.34, "r²SCAN+rVV10": 2.49, "optB88-vdW": 2.43}}, "reaction_energy_eV": {"covered": {"rev-vdW-DF2": -0.01, "r²SCAN+rVV10": -0.22, "optB88-vdW": 0.09, "RPBE": 0.66, "range": "0.88 eV, 359% of their mean size (0.31 eV without RPBE)", "signs": "differ"}, "clean": {"rev-vdW-DF2": -1.09, "r²SCAN+rVV10": -1.25, "optB88-vdW": -1.08, "RPBE": -1.08}}, "rise_of_the_top_from_the_clean_face_eV": {"r²SCAN+rVV10": 1.37, "RPBE": 1.73, "signs": "agree"}, "rates": {"about": "By transition-state theory, at kT/h over the highest in free energy of the top and the two sides, with no tunnelling, diffusion or count of equivalent paths. Where two fragments meet, a constant is per site, and is to be multiplied by both coverages. The adsorbate's atoms vibrate harmonically on a rigid slab, with imaginary modes and those under 50 cm⁻¹ raised to that, which understates the entropy of what is loosely bound. They leave out the layer's own vibrations and the entropy of its arrangements.", "°C": [200, 300, 400], "forward": {"rev-vdW-DF2_zero_point_change_to_the_top_eV": -0.08, "rev-vdW-DF2_prefactor_over_the_top_at_300_°C_per_s": "1.1e+11", "log10_rate_constant_per_s": {"rev-vdW-DF2": [-15.2, -10.7, -7.4], "r²SCAN+rVV10": [-16.0, -11.3, -7.9], "optB88-vdW": [-16.8, -12.0, -8.6], "RPBE": [-21.6, -15.9, -11.9], "range": [6.4, 5.2, 4.5], "range_without_RPBE": [1.6, 1.3, 1.2]}}, "backward": {"rev-vdW-DF2_zero_point_change_to_the_top_eV": -0.07, "rev-vdW-DF2_prefactor_over_the_top_at_300_°C_per_s": "2.7e+13", "log10_rate_constant_per_s": {"rev-vdW-DF2": [-13.1, -8.4, -5.1], "r²SCAN+rVV10": [-16.0, -10.8, -7.2], "optB88-vdW": [-13.6, -8.8, -5.5], "RPBE": [-12.3, -7.8, -4.6], "range": [3.7, 3.0, 2.6], "range_without_RPBE": [2.9, 2.4, 2.1]}}, "from_the_gas": {"about": "Of an ideal gas that is trapped at every collision, and then either leaves or takes this step, on 15 sites a nm². It assumes a free way to where the path begins, which may be a ready hole in the layer, so the real chance may be orders of magnitude lower.", "collisions_per_site_and_s_at_10_Pa": [12000.0, 11000.0, 10000.0], "log10_chance_per_collision_if_the_way_in_is_free": {"rev-vdW-DF2": [-27.8, -23.5, -20.5], "r²SCAN+rVV10": [-28.3, -24.0, -20.9], "optB88-vdW": [-28.3, -23.9, -20.9], "RPBE": [-39.5, -33.2, -28.8], "range": [11.7, 9.7, 8.3], "range_without_RPBE": [0.5, 0.5, 0.4]}}}, "in_rev-vdW-DF2": {"apart": {"SiH3CH3*": "it lies clear of the slab", "CH3*": "C to 1 Si", "SiH3*": "Si to 1 Mo and 1 Si; H to 1 Si"}, "along_the_path": {"before": {"eV_against_the_top_on_the_structures_mesh": -1.6, "parting_C1–Si5_Å": 1.88, "bonded": "it lies clear of the slab"}, "top": {"eV_against_the_top_on_the_structures_mesh": 0.0, "parting_C1–Si5_Å": 2.15, "bonded": "C to 1 Si; Si to 3 Si"}, "after": {"eV_against_the_top_on_the_structures_mesh": -1.65, "parting_C1–Si5_Å": 3.6, "bonded": "C to 1 Si; Si to 1 Si"}}, "at_the_top": {"bonds_to_the_slab_Å": {"C1–Si(s)": [2.15], "Si5–Si(s)": [2.73, 2.78, 2.82]}, "own_bonds_Å": {"C1–H2": 1.1, "C1–H3": 1.11, "C1–H4": 1.11, "C1–Si5": 2.15, "Si5–H6": 1.51, "Si5–H7": 1.53, "Si5–H8": 1.52}, "bader_charge_e": -0.26, "bader_charges_e": {"C1": -0.79, "H2": 0.07, "H3": 0.06, "H4": 0.06, "Si5": 2.21, "H6": -0.64, "H7": -0.62, "H8": -0.6}, "work_function_eV": {"the_layer_alone": 4.54, "with_it": 4.44}, "wavenumbers_cm-1": "319i 99 132 150 170 212 348 427 512 593 692 776 783 811 990 1194 1360 1378 1811 1907 2033 2866 2894 3032", "to_the_nearest_spectators_Å": ["H3–H(l) 2.19", "H2–C(l) 2.46", "H3–H(l) 2.83"]}}, "notes": ["Some of the clean face's values are from a cell of another width.", "The two faces' tops are bound in unlike ways, so their difference includes a change of path.", "In RPBE the reactant lies above the free molecule at this structure, so barriers and rates from that state mean little there."], "doubts": ["Some of these results are doubtful; see the notes after them."], "notes_on_the_results": {"doubts": ["The clean face's top moves distant atoms of the slab by up to 0.45 Å, so its energy may include a change of the face itself."]}, "run_times": ["a search for a fragment's layers with the learned potential PET-MAD (212 atoms): 7,600 s on 16 vCPUs (AMD EPYC).", "anneals by molecular dynamics, and relaxations with a learned potential, and not DFT (172 atoms): 122 s on one shared H100.", "relaxations with a learned potential, and not DFT (172 atoms): 3 s on one shared H100.", "rev-vdW-DF2 relaxation of a slab in our DFT code, 5 runs (172 atoms): 355 to 617 s each on 16 vCPUs (AMD EPYC).", "rev-vdW-DF2 single point on a slab in our DFT code, with a search for lower electronic states, 3 runs (172 to 180 atoms): 104 to 389 s each on 16 vCPUs (AMD EPYC, Intel Xeon).", "a search for a fragment's poses with the learned potential PET-MAD (120 atoms): 258 s on 16 vCPUs (AMD EPYC).", "a search for a step's saddles with the learned potential PET-MAD, 2 runs (120 to 180 atoms): 1,436 to 5,262 s each on 16 vCPUs (AMD EPYC, Intel Xeon).", "a search for a fragment's poses among spectators with the learned potential PET-MAD (180 atoms): 1,423 s on 16 vCPUs (AMD EPYC).", "rev-vdW-DF2 search for a saddle and its ends in our DFT code, with the learned potential PET-MAD choosing the steps (180 atoms): 1,612 s on 16 vCPUs (AMD EPYC).", "r²SCAN+rVV10 single point on a slab in our DFT code, with a search for lower electronic states, 2 runs (172 to 180 atoms): 119 to 201 s each on 16 vCPUs (AMD EPYC).", "optB88-vdW single point on a slab in our DFT code, with a search for lower electronic states, 2 runs (172 to 180 atoms): 58 to 65 s each on 16 vCPUs (AMD EPYC, Intel Xeon).", "RPBE single point on a slab in our DFT code, with a search for lower electronic states, 2 runs (172 to 180 atoms): 43 to 59 s each on 16 vCPUs (AMD EPYC, Intel Xeon).", "rev-vdW-DF2 force constants of an adsorbate by finite differences in our DFT code, 2 runs (180 atoms): 529 to 862 s each on 16 vCPUs (AMD EPYC, Intel Xeon)."]}